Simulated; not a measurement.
{"formula": "Rb3P11", "space_group": "Pbcn", "property": "spin–orbit splittings at the band edges", "method": {"name": "r²SCAN with spin–orbit coupling", "program": "dft", "known_error": "In our tests on 11 semiconductors with no atom heavier than tellurium, r²SCAN's split-off energies were typically 5% under the measured ones (in Carrier and Wei, arXiv:cond-mat/0403409), while its gaps are usually too narrow, and its spin splittings have had only one test against measurement (Sakano et al., arXiv:1205.3005)."}, "notes": ["The bands, and so the gap, were made self-consistent with spin–orbit coupling, with no atom moved.", "The crystal has an inversion, which with time reversal keeps every level twofold, so no band's spins are split.", "Coordinates of k are in the reciprocal axes of the conventional cell.", "The remaining notes are on the crystal's structure and ground state.", "The gap in r²SCAN+rVV10 is typically 20 to 30% too narrow, by our tests."], "values": {"r²SCAN_gap_without_the_coupling_eV": 2.04, "r²SCAN_gap_with_the_coupling_eV": 2.04, "valence_top_at": "near k = (0.02, 0.12, 0.35)", "conduction_bottom_at": "Γ", "valence_spin_splitting_meV": 0, "valence_spin_splitting_coefficient_α_eV_Å": 0, "conduction_spin_splitting_meV": 0, "conduction_spin_splitting_coefficient_α_eV_Å": 0}, "structure": {"cell": {"a": 10.63, "b": 14.638, "c": 10.369}, "sites": [["Rb", "4c", 0, 0.1948, 0.25], ["Rb", "8d", 0.2231, 0.4859, 0.0801], ["P", "4c", 0, 0.962, 0.25], ["P", "8d", 0.0192, 0.3417, 0.5032], ["P", "8d", 0.0759, 0.136, 0.8863], ["P", "8d", 0.0795, 0.3698, 0.8192], ["P", "8d", 0.0979, 0.2131, 0.5663], ["P", "8d", 0.1787, 0.2391, 0.7635]], "relaxed_in": "r²SCAN+rVV10", "starting_structure": "a calculated one from the Materials Project"}, "ground_state": {"method": "r²SCAN+rVV10", "program": "dft", "energy_above_hull_meV_per_atom": 0, "magnetic_order": "none"}, "notes_on_the_results": {"notes": ["Without the coupling, neither edge is a threefold level that lies clear of the other bands, so no split-off energy is given."]}, "run_times": {"this_property": ["r²SCAN single point, 2 runs (56 atoms): 11 s (8 k-points) and 18 s (24 k-points) on 16 vCPUs (AMD EPYC).", "r²SCAN single point with band energies, 2 runs (56 atoms, 8 k-points): 24 s (bands at 11 k-points) and 39 s (bands at 34 k-points) on 16 vCPUs (AMD EPYC).", "r²SCAN+SOC single point with band energies (56 atoms, 8 k-points, with a search for the band edges over many further k-points): 71 s on 16 vCPUs (AMD EPYC).", "Together these used 43 vCPU-minutes."]}}